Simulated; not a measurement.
{"formula": "Na2AgAsO4", "space_group": "Pmn2_1", "property": "electric field gradients and quadrupole couplings", "method": {"name": "r²SCAN", "program": "dft", "known_error": "In our tests on 74 crystals, 83 quadrupole couplings of various elements lay typically 10% from the measured ones, and within 25% four times in five, though small ones can be far off."}, "notes": ["The gradients are for atoms at rest. Vzz is the tensor's principal value of largest size. A coupling is the size of eQVzz/h, for the isotope's tabulated quadrupole moment Q (Stone, IAEA, INDC(NDS)-0833, 2021). A site's number counts its element's sites in the structure's order.", "The remaining notes are on the crystal's structure and ground state.", "r²SCAN puts Cu's and Ag's filled d levels too high, so such a compound's gap is typically 0.8 to 1.5 eV too narrow, and can close."], "caution": "Some of these results are doubtful; see the notes after them.", "structure": {"cell": {"a": 6.972, "b": 6.019, "c": 5.632}, "sites": [["Na", "4b", 0.2459, 0.1761, 0], ["Ag", "2a", 0, 0.3355, 0.4967], ["As", "2a", 0, 0.6772, 0.0046], ["O", "2a", 0, 0.4088, 0.9147], ["O", "2a", 0, 0.69, 0.3043], ["O", "4b", 0.1972, 0.8121, 0.9]], "relaxed_in": "r²SCAN", "starting_structure": "a calculated one from the Alexandria database"}, "values": {"sites": {"Na": {"Vzz_1e21_V_per_m2": 0.4, "asymmetry": 0.96, "isotope": "23Na", "quadrupole_coupling_size_MHz": 0.997, "highest_NQR_line_MHz": 0.57}, "Ag": {"Vzz_1e21_V_per_m2": -4.82, "asymmetry": 0.99}, "As": {"Vzz_1e21_V_per_m2": -1.09, "asymmetry": 0.7, "Vzz_axis": "at 34° to its shortest bond (to O)", "isotope": "75As", "quadrupole_coupling_size_MHz": 8.21, "highest_NQR_line_MHz": 4.43}, "O1": {"Vzz_1e21_V_per_m2": 12.4, "asymmetry": 0.29, "isotope": "17O", "quadrupole_coupling_size_MHz": 7.68, "highest_NQR_line_MHz": 2.27}, "O2": {"Vzz_1e21_V_per_m2": 12.3, "asymmetry": 0.29, "isotope": "17O", "quadrupole_coupling_size_MHz": 7.6, "highest_NQR_line_MHz": 2.24}, "O3": {"Vzz_1e21_V_per_m2": 12.2, "asymmetry": 0.29, "isotope": "17O", "quadrupole_coupling_size_MHz": 7.55, "highest_NQR_line_MHz": 2.23}}}, "ground_state": {"method": "r²SCAN", "program": "dft", "energy_above_hull_meV_per_atom": 5, "magnetic_order": "none"}, "notes_on_the_results": {"notes": ["By Löwdin's projections, As's p orbital along the axis of Vzz holds 0.69 electrons, and the two across it 0.68 each on average. These counts move charge from anions to cations, so they compare only between sites with like neighbours, and to about 0.03 electron. In our tests an imbalance of under 0.2 electron followed the gradient poorly.", "Where the asymmetry is near 1, Vzz's sign and axis say little."]}, "run_times": {"this_property": ["r²SCAN single point with electric field gradients (16 atoms, 160 k-points): 34 s on 4 vCPUs (Intel Xeon).", "r²SCAN single point (16 atoms, 160 k-points): 63 s on 4 vCPUs (Intel Xeon).", "Together these used 6.5 vCPU-minutes."]}}